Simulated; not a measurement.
{"formula": "Ca2VIr3", "space_group": "P6_3/mmc", "property": "electric field gradients and quadrupole couplings", "method": {"name": "r²SCAN", "program": "dft", "known_error": "These runs use's own PAW data, which differ from the ground state's."}, "notes": ["The gradients are for atoms at rest. Vzz is the tensor's principal value of largest size. A coupling is the size of eQVzz/h, for the isotope's tabulated quadrupole moment Q (Stone, IAEA, INDC(NDS)-0833, 2021).", "Spin–orbit coupling is left out, which can move the gradients at and beside Ir. In our tests it moved some heavy elements' by next to nothing, and Bi's in Bi₂Se₃ by over half."], "caution": "Some of these results are doubtful; see the notes after them.", "values": {"sites": {"Ca": {"Vzz_1e21_V_per_m2": 2.04, "asymmetry": 0.0, "isotope": "43Ca", "quadrupole_coupling_size_MHz": 2.01, "highest_NQR_line_MHz": 0.43}, "V": {"Vzz_1e21_V_per_m2": -6.29, "asymmetry": 0.0, "isotope": "51V", "quadrupole_coupling_size_MHz": 7.91, "highest_NQR_line_MHz": 1.7}, "Ir": {"Vzz_1e21_V_per_m2": 35.3, "asymmetry": 0.46, "Vzz_axis": "along c", "isotope": "191Ir", "quadrupole_coupling_size_MHz": 696, "highest_NQR_line_MHz": 360}}}, "structure": {"cell": {"a": 5.537, "c": 7.915}, "sites": [["Ca", "4f", "1/3", "2/3", 0.0687], ["V", "2a", 0, 0, 0], ["Ir", "6h", 0.8303, 0.6606, 0.25]], "relaxed_in": "r²SCAN", "starting_structure": "a guess, made by putting other elements into another crystal's structure, and relaxing or resizing it with learned potentials"}, "ground_state": {"method": "r²SCAN", "program": "dft", "energy_above_hull_meV_per_atom": 0, "magnetic_order": "none", "kind_of_order_is_decided_in_this_method": false}, "notes_on_the_results": {"notes": ["By Löwdin's projections in the DFT code, Ir's d orbitals hold 8.06 electrons, and dxy + dx²−y² − (dxz + dyz)/2 − dz² is −0.05, with z along the axis of Vzz. These counts move charge from anions to cations, so they compare only between sites with like neighbours, and to about 0.03 electron. A positive imbalance makes Vzz more positive, but uneven p orbitals, which aren't counted, often outweigh it.", "The gradient at Ir is less sure than the known error says.", "At Ca and V, a coarser mesh of k-points may change the gradient by up to a quarter, or by 0.04 × 10²¹ V/m² where it is small."]}, "run_times": {"this_property": ["r²SCAN single point with electric field gradients (12 atoms, 1,152 k-points): 60 s on 4 vCPUs (Intel Xeon).", "r²SCAN single point with electric field gradients on a coarser k-mesh as a check (12 atoms, 567 k-points): 26 s on 4 vCPUs (Intel Xeon).", "r²SCAN single point (12 atoms, 648 k-points): 32 s on 4 vCPUs (AMD EPYC).", "Together these used 7.9 vCPU-minutes."]}}